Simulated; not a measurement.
{"formula": "LiCe2HfS5", "space_group": "Cmc2_1", "property": "relaxed structure and formation energy", "method": {"name": "r²SCAN", "program": "dft", "known_error": "On compounds other than oxides and halides in our tests, it missed measured formation enthalpies by 0.06 eV per atom and volumes by 1.6% on average. Its competing phases and elements may have used any of our builds. Put on one zero, their energies agreed within 0.13 meV per atom in nine of ten, but about one magnetic run in fifty ended in another state."}, "notes": ["DFT took every step of the relaxation. No distortion of lower symmetry was looked for, except any that an order of spins or orbitals brings, so the crystal may be unstable against one.", "The values with spin–orbit coupling rest on a further run, with no atom moved and the spins started along c. All the others leave it out.", "The hull is built from a list of measured and predicted phases of these elements, in the same method. Most of those were relaxed by a learned potential and then loosely by DFT, which in a few left the potential's cell as it was.", "In our tests the cohesive energies of 22 transition metals missed by 0.4 eV per atom on average, and a compound carries its elements' errors in proportion.", "The states at the Fermi level are averaged over about 0.1 eV.", "A label such as Ce1 counts that element's sites, in the structure's order.", "The formation energy is relative to bcc Li, fcc Ce, hcp Hf and orthorhombic S₈.", "Our list of phases has no other structure of this formula, so none was compared.", "r²SCAN leaves the 4f electron of trivalent Ce at the Fermi level, which can make an insulator a metal. A partly filled 4f shell has several states in r²SCAN, and a calculation can end in one that is up to 0.1 eV per atom above the lowest.", "r²SCAN can give a metal moments that are too large, or that the real one lacks, and can choose the wrong order.", "The moment on Ce is the spin alone, without the orbital moment, which opposes the spin and is usually larger."], "caution": "Some of these results are doubtful; see the notes after them.", "values": {"formation_energy_eV_per_atom": -2.07, "energy_above_hull_meV_per_atom": 43, "cohesive_energy_eV_per_atom": 5.48, "band_gap_eV": 0.0, "states_at_fermi_level_per_eV_per_atom": 0.44, "unenhanced_sommerfeld_coefficient_mJ_per_K2_per_mol_of_atoms": 1.03, "density_g_per_cm3": 5.51, "volume_Å3_per_atom": 20.96, "magnetic_order": "ferromagnetic", "kind_of_order_is_decided_in_this_method": false, "net_moment_μB_per_formula_unit": 2.26, "formation_energy_with_spin_orbit_eV_per_atom": -2.067, "band_gap_with_spin_orbit_eV": 0.0, "states_at_fermi_level_with_spin_orbit_per_eV_per_atom": 0.44, "dimensions_of_bonding": 3, "is_polar": true, "nearest_neighbours_Å": {"Li–S": 2.28, "Hf–S": 2.43, "Ce–S": 2.87}, "neighbours": {"Li": "5 S (3 at 2.28 to 2.29, 1 at 2.61 and 1 at 3.18 Å) [distorted LiS₅ trigonal bipyramid; 1 more S at 3.68 Å]", "Ce1 and Ce2": "8 S at 2.87 to 3.18 Å", "Hf": "6 S (1 at 2.43, 1 at 2.59 and 4 at 2.62 Å) [HfS₆ octahedron, angles 84 to 96°]", "S1": "1 Li at 2.29 Å and 4 Ce (2 at 2.87 and 2 at 2.88 Å)", "S2": "1 Hf at 2.59 Å, 4 Ce (2 at 2.99 and 2 at 3.05 Å) and 1 Li at 3.18 Å", "S3": "1 Li at 2.61 Å, 2 Hf at 2.62 Å and 3 Ce (1 at 3.04 and 2 at 3.14 Å)", "S4": "2 Hf at 2.62 Å (96° apart) and 3 Ce at 2.93 Å", "S5": "2 Li at 2.28 Å, 1 Hf at 2.43 Å and 2 Ce at 3.10 and 3.18 Å"}, "shortest_distances_of_other_pairs_Å": {"Li–Hf": 3.25, "Ce–Hf": 3.6, "Li–Ce": 3.84, "Li–Li": 3.9, "Ce–Ce": 3.9, "Hf–Hf": 3.9}, "lowest_mixture_of_other_formulas": [{"formula": "Ce2S3", "space_group": "Pnma", "share_of_atoms": 0.556, "formation_energy_eV_per_atom": -2.422, "structure_is_from": "the Materials Project"}, {"formula": "Li2HfS3", "space_group": "C2/m", "share_of_atoms": 0.333, "formation_energy_eV_per_atom": -1.739, "structure_is_from": "Alexandria"}, {"formula": "HfS", "space_group": "P-6m2", "share_of_atoms": 0.111, "formation_energy_eV_per_atom": -1.689, "structure_is_from": "the Materials Project"}], "energy_above_that_mixture_meV_per_atom": 43}, "structure": {"cell": {"a": 3.902, "b": 16.454, "c": 11.75}, "sites": [["Li", "4a", 0, 0.0456, 0], ["Ce", "4a", 0, 0.3697, 0.1518], ["Ce", "4a", 0, 0.3912, 0.7668], ["Hf", "4a", 0, 0.3017, 0.4428], ["S", "4a", 0, 0.0045, 0.6814], ["S", "4a", 0, 0.1446, 0.4536], ["S", "4a", 0, 0.1904, 0.0912], ["S", "4a", 0, 0.2146, 0.7953], ["S", "4a", 0, 0.4462, 0.4]], "relaxed_in": "r²SCAN", "before_relaxation": {"source": "a calculated one from the Alexandria database", "space_group": "Cmc2_1", "cell": {"a": 3.865, "b": 16.296, "c": 11.719}, "sites": [["Li", "4a", 0, 0.0452, 0], ["Ce", "4a", 0, 0.369, 0.1528], ["Ce", "4a", 0, 0.3926, 0.7693], ["Hf", "4a", 0, 0.3002, 0.4436], ["S", "4a", 0, 0.0053, 0.6828], ["S", "4a", 0, 0.1418, 0.4557], ["S", "4a", 0, 0.1895, 0.0937], ["S", "4a", 0, 0.2156, 0.795], ["S", "4a", 0, 0.4463, 0.3959]]}}, "notes_on_the_results": {"notes": ["Through its 5 S, Li shares edges with 6 Ce and 2 Hf, and corners with 2 Li (Li–S–Li 118°), 3 Ce and 1 Hf. Through its 8 S, Ce1 shares faces with 3 Ce and 1 Hf, edges with 2 Li, 3 Ce and 2 Hf, and corners with 3 Li, 4 Ce and 2 Hf. Through its 8 S, Ce2 shares faces with 3 Ce, edges with 4 Li, 3 Ce and 3 Hf, and corners with 4 Ce and 3 Hf. Through its 6 S, Hf shares a face with 1 Ce, edges with 2 Li, 5 Ce and 2 Hf, and corners with 1 Li and 5 Ce.", "The magnetic order is undecided, since the lowest states are too close to rank with confidence."]}, "run_times": {"relaxation_and_ground_state": ["The learned potential PET-MAD, first guess at the structure, which DFT may not use (18 atoms): 9 s on 4 vCPUs (Intel Xeon).", "r²SCAN single point, 2 runs (18 atoms, 24 k-points, spin-polarised): 5.1 to 20 min each on 4 vCPUs (Intel Xeon).", "r²SCAN single point, 37 runs (spin-polarised): from 1.7 min (18 atoms, 120 k-points, light settings) to 41 min (36 atoms, 60 k-points, light settings) on 16 vCPUs, summing to 5.7 h.", "r²SCAN single point, 5 runs (36 atoms, 120 k-points, spin-polarised): 40 min to 1.8 h each on 32 vCPUs (Intel Xeon), summing to 5.5 h.", "r²SCAN relaxation, 3 runs (18 atoms, spin-polarised): from 7.1 min (120 k-points, 6 steps) to 8.4 min (120 k-points, 8 steps) on 16 vCPUs (Intel Xeon), summing to 24 min.", "r²SCAN relaxation, 4 runs (36 atoms, spin-polarised): from 54 min (60 k-points, 8 steps) to 1.9 h (120 k-points, 5 steps) on 32 vCPUs (Intel Xeon), summing to 5.7 h.", "r²SCAN single point, 2 runs (18 atoms, 120 k-points, light settings): 35 to 38 s each on 4 vCPUs (Intel Xeon).", "r²SCAN single point, 6 runs (36 atoms, spin-polarised): from 2.8 min (72 k-points, light settings) to 24 min (120 k-points) on 16 vCPUs (Intel Xeon), summing to 59 min.", "r²SCAN relaxation, with its SCF unconverged, 4 runs (36 atoms, spin-polarised): from 8.7 min (60 k-points) to 88 min (120 k-points) on 16 vCPUs (Intel Xeon), summing to 2.1 h.", "r²SCAN single point, with its SCF unconverged, 5 runs (36 atoms, 120 k-points, spin-polarised): 20 to 66 min each on 16 vCPUs (Intel Xeon), summing to 3.0 h.", "r²SCAN relaxation (36 atoms, 120 k-points, spin-polarised, 6 steps): 14 min on 16 vCPUs (Intel Xeon).", "r²SCAN single point with band energies (18 atoms, 252 k-points, bands at 228 k-points, spin-polarised): 39 min on 16 vCPUs (Intel Xeon).", "r²SCAN single point with density of states (18 atoms, 48 k-points, 384-point k-mesh for the density of states, spin-polarised): 6.8 min on 16 vCPUs (Intel Xeon).", "r²SCAN+SOC single point with density of states (18 atoms, 48 k-points, 384-point k-mesh for the density of states): 54 min on 16 vCPUs (Intel Xeon).", "Together these used 587 vCPU-hours."]}}